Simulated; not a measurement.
{"formula": "CoTi(SO4)3", "space_group": "Cc", "property": "relaxed structure and formation energy", "method": {"name": "r²SCAN+U (U = 2.3 eV on Co and 1.4 eV on Ti)", "program": "dft", "known_error": "On oxides and halides with a U in our tests, it missed measured formation enthalpies by 0.03 eV per atom and volumes by 1% on average. Its competing phases and elements may have used any of our builds. Put on one zero, their energies agreed within 0.13 meV per atom in nine of ten, but about one magnetic run in fifty ended in another state."}, "notes": ["DFT took every step of the relaxation. No distortion of lower symmetry was looked for, except any that an order of spins or orbitals brings, so the crystal may be unstable against one.", "The hull is built from a list of measured and predicted phases of these elements, in the same method. Most of those were relaxed by a learned potential and then loosely by DFT, which in a few left the potential's cell as it was.", "The energies of the metals with a U, and of O₂, F₂ and Cl₂, each have a shift that is fitted to measured formation enthalpies.", "A label such as S1 counts that element's sites, in the structure's order.", "In our tests on oxides, the gap in r²SCAN with a U missed measured ones by 0.5 eV on average, and was about as often too wide as too narrow.", "r²SCAN+U can choose the wrong magnetic order, or give one to a crystal that really has none.", "With a U, an order of the d orbitals can distort a crystal far more than it really does."], "caution": "Some of these results are doubtful; see the notes after them.", "structure": {"cell": {"a": 14.336, "b": 8.211, "c": 9.217, "beta": 121.42}, "sites": [["Co", "4a", 0, 0.2469, 0], ["Ti", "4a", 0.1959, 0.2499, 0.5853], ["S", "4a", 0.1009, 0.0404, 0.7925], ["S", "4a", 0.2399, 0.3956, 0.2905], ["S", "4a", 0.452, 0.1109, 0.7898], ["O", "4a", 0.0155, 0.06, 0.1607], ["O", "4a", 0.0395, 0.2932, 0.4375], ["O", "4a", 0.0566, 0.1707, 0.8436], ["O", "4a", 0.1673, 0.2804, 0.1617], ["O", "4a", 0.1702, 0.1106, 0.7302], ["O", "4a", 0.1797, 0.0617, 0.4431], ["O", "4a", 0.2076, 0.434, 0.725], ["O", "4a", 0.2263, 0.3896, 0.4417], ["O", "4a", 0.3507, 0.21, 0.7322], ["O", "4a", 0.3526, 0.369, 0.3412], ["O", "4a", 0.439, 0.0476, 0.3439], ["O", "4a", 0.474, 0.1008, 0.6534]], "relaxed_in": "r²SCAN+U (U = 2.3 eV on Co and 1.4 eV on Ti)", "before_relaxation": {"source": "a guess, made by putting other elements into another crystal's structure, and relaxing or resizing it with learned potentials", "space_group": "R3c", "cell": {"a": 8.538, "c": 22.235}, "sites": [["Co", "6a", 0, 0, 0], ["Ti", "6a", 0, 0, 0.207], ["S", "18b", 0.0512, 0.3789, 0.2695], ["O", "18b", 0.0394, 0.2118, 0.5506], ["O", "18b", 0.046, 0.2038, 0.2579], ["O", "18b", 0.1394, 0.4602, 0.6167], ["O", "18b", 0.1766, 0.4583, 0.3219]]}}, "values": {"formation_energy_eV_per_atom": -1.821, "energy_above_hull_meV_per_atom": 0, "band_gap_eV": 2.23, "gap_is_direct": false, "least_direct_gap_eV": 2.27, "density_g_per_cm3": 2.83, "volume_Å3_per_atom": 13.62, "magnetic_order": "antiferromagnetic", "kind_of_order_is_decided_in_this_method": true, "net_moment_μB_per_formula_unit": 0.0, "dimensions_of_bonding": 3, "is_polar": true, "nearest_neighbours_Å": {"S–O": 1.44, "Ti–O": 1.93, "Co–O": 2.06}, "neighbours": {"Co": "6 O at 2.06 to 2.09 Å", "Ti": "6 O (2 at 1.93, 1 at 1.94 and 3 at 1.96 Å) [TiO₆ octahedron]", "S1, S2 and S3": "4 O at 1.44 to 1.51 Å", "O1, O3, O4, O10, O11 and O12": "1 S at 1.44 to 1.45 Å and 1 Co at 2.06 to 2.09 Å (S–O–Co 138 to 152°)", "O2, O5, O6, O7, O8 and O9": "1 S at 1.50 to 1.51 Å and 1 Ti at 1.93 to 1.96 Å (S–O–Ti 145 to 154°)"}, "lowest_mixture_of_other_formulas": [{"formula": "Ti(SO4)2", "space_group": "P-3", "share_of_atoms": 0.647, "formation_energy_eV_per_atom": -1.949, "structure_is_from": "our own calculations"}, {"formula": "CoSO4", "space_group": "Cmcm", "share_of_atoms": 0.353, "formation_energy_eV_per_atom": -1.553, "structure_is_from": "the Materials Project"}], "energy_above_that_mixture_meV_per_atom": -12}, "notes_on_the_results": {"notes": ["The crystal's relaxation began in space group R3c with 34 atoms in the primitive cell, and didn't keep that symmetry.", "Through its 6 O, Co shares corners with 6 S. Through its 6 O, Ti shares corners with 6 S. Through its 4 O, each S shares corners with 2 Co and 2 Ti.", "Started from a learned potential's guess instead, DFT ends with 4 of the 34 atoms over 0.15 Å from the places that are given, by up to 0.20 Å for O, in a cell that is strained by up to 2%. That is 98 meV higher for all 34 atoms together, though on another k-mesh.", "The formation energy is relative to Co's fitted energy, Ti's fitted energy, orthorhombic S₈ and O₂'s fitted energy.", "Another structure of this formula, one built by analogy with a form of ZnTiS₃O₁₂, in space group R3c, lies 3 meV per atom above the crystal, which counts as a tie, and has nearly the same volume.", "Occupations of the d shells' natural orbitals, out of 1 for each spin, with U = 2.3 eV on Co and 1.4 eV on Ti: Co, majority 1.00 × 3, 0.99 × 2 and minority 0.99 × 2, 0.09 × 2, 0.03; Ti, 0.26 × 2, 0.18, 0.17 × 2 in both spins.", "The electrons with a U may settle in several states, and this is the lowest that a search found in this cell. The orbitals with a U have less symmetry than the starting structure, and the atoms were free to follow.", "The band gap is indirect, from the zone-boundary point k = (0.5, 0.5, 0) to the zone-boundary point k = (1, 0, 0). The least direct gap lies at the zone-boundary point k = (1, 0, 0). Here k is in the reciprocal axes of the conventional cell."]}, "run_times": {"relaxation_and_ground_state": ["The learned potential PET-OMat, first guess at the structure, which DFT may not use (34 atoms): 12 s on 4 vCPUs (Intel Xeon).", "r²SCAN+U single point, 2 runs (34 atoms, 25 k-points, spin-polarised): 88 s to 1.9 min each on 4 vCPUs (AMD EPYC).", "r²SCAN+U search for the lowest filling of the orbitals, 4 runs (34 atoms, spin-polarised, light settings): from 30 s (9 k-points) to 15 min (6 k-points) on 4 vCPUs (AMD EPYC), summing to 26 min.", "r²SCAN+U search for the lowest filling of the orbitals (34 atoms, 9 k-points, spin-polarised, light settings): 30 s on 16 vCPUs (AMD EPYC).", "r²SCAN+U single point, 10 runs (34 atoms): from 19 s (25 k-points, light settings) to 1.7 min (25 k-points, spin-polarised) on 4 vCPUs (AMD EPYC), summing to 7.7 min.", "r²SCAN+U single point, 26 runs (spin-polarised): from 13 s (34 atoms, 25 k-points, light settings) to 91 s (68 atoms, 18 k-points, light settings) on 16 vCPUs (AMD EPYC), summing to 18 min.", "r²SCAN+U relaxation, 7 runs (34 atoms, spin-polarised): from 31 s (16 k-points, 2 steps) to 2.7 min (96 k-points, 2 steps) on 16 vCPUs (AMD EPYC), summing to 8.2 min.", "r²SCAN+U single point with band energies, 3 runs (34 atoms, 96 k-points, spin-polarised): from 1.7 min (bands at 15 k-points) to 3.4 min (bands at 111 k-points) on 16 vCPUs (AMD EPYC), summing to 7.9 min.", "Together these used 12 vCPU-hours."]}}